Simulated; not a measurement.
{"formula": "K2Mn3(SO4)3(OH)2·2H2O", "space_group": "Cmc2_1", "property": "effective masses", "method": {"name": "r²SCAN+U without spin–orbit coupling or phonons, as the bare bands' conductivity masses, averaged over each edge's carriers at 300 K", "program": "The DFT code and BoltzTraP2 26.3.1"}, "notes": ["A carrier's mass is the harmonic mean over directions.", "The distance to the next band is the least at one k-point, among the states within 0.1 eV of the edge.", "A density-of-states mass is that of one band with both spins which would hold as many carriers.", "The moments are held in their order, which a real crystal may have lost at 300 K. Another order, even of nearly the same energy, can halve or double a heavy mass.", "Values are capped at 50 mₑ. A heavier mass is only rough, and the interpolation's noise can make it far too light.", "These masses can depend strongly on the U, and with the same U two codes differed by a quarter in one of our tests. Real carriers in such a crystal may hop as small polarons, which are left out.", "Coordinates of k are in the reciprocal axes of the conventional cell.", "The remaining notes are on the crystal's structure and ground state.", "In our tests on oxides of divalent Mn or Ni, the gap in r²SCAN with a U was mostly too narrow, by up to 1.8 eV.", "r²SCAN+U can choose the wrong magnetic order, or give one to a crystal that really has none."], "caution": "Some of these results are doubtful; see the notes after them.", "structure": {"cell": {"a": 18.069, "b": 7.731, "c": 9.936}, "sites": [["K", "8b", 0.1924, 0.0452, 0], ["Mn", "4a", 0, 0.1949, 0.2662], ["Mn", "8b", 0.0888, 0.4643, 0.5504], ["H", "4a", 0, 0.1956, 0.5185], ["H", "4a", 0, 0.4748, 0.7653], ["H", "8b", 0.091, 0.1708, 0.7104], ["H", "8b", 0.17, 0.2538, 0.7166], ["S", "4a", 0, 0.1839, 0.9391], ["S", "8b", 0.1786, 0.3002, 0.276], ["O", "4a", 0, 0.0651, 0.056], ["O", "4a", 0, 0.0835, 0.8109], ["O", "4a", 0, 0.3023, 0.4672], ["O", "4a", 0, 0.4528, 0.1861], ["O", "8b", 0.0672, 0.2928, 0.9404], ["O", "8b", 0.1217, 0.1609, 0.2683], ["O", "8b", 0.1281, 0.2289, 0.6558], ["O", "8b", 0.1605, 0.4224, 0.385], ["O", "8b", 0.1818, 0.3922, 0.1446], ["O", "8b", 0.2508, 0.2199, 0.3051]], "relaxed_in": "r²SCAN+U (U = 1.7 eV on Mn)", "starting_structure": "a calculated one from the Materials Project"}, "values": {"electron_mass_mₑ": 0.54, "electron_masses_by_direction_mₑ": {"along c": 0.51, "along b": 0.53, "along a": 0.6}, "electron_density_of_states_mass_mₑ": 0.34, "effective_density_of_conduction_states_at_300_K_per_cm3": 5e+18, "conduction_bottom_at": "Γ", "distance_to_the_next_conduction_band_of_its_spin_eV": 0.98, "distance_to_the_conduction_bottom_of_the_other_spin_eV": 0.12, "hole_mass_mₑ": 26, "hole_masses_by_direction_mₑ": {"along c": 10, "along b": "over 50", "along a": "over 50"}, "hole_density_of_states_mass_mₑ": 11, "effective_density_of_valence_states_at_300_K_per_cm3": 8.9e+20, "valence_top_at": "zone-boundary point k = (0.5, 0.5, 0)", "distance_to_the_next_valence_band_of_its_spin_eV": 0.0, "distance_to_the_valence_top_of_the_other_spin_eV": 0.05}, "ground_state": {"method": "r²SCAN+U", "program": "dft", "energy_above_hull_meV_per_atom": 0, "magnetic_order": "ferrimagnetic", "kind_of_order_is_decided_in_this_method": false}, "notes_on_the_results": {"notes": ["The valence band comes within 0.02 eV of its top at Γ too.", "Holes, whose edge lies at the zone-boundary point k = (0.5, 0.5, 0): 10.1 mₑ along c, 99 along b and 120 along a, with a harmonic mean of 25.6. Their band comes within 0.02 eV of that edge at Γ, where the gap counts as direct. Their density-of-states mass, that of one band with both spins which would hold as many carriers as all their valleys do, is 10.8 mₑ. At the edge's own wavevector, the next band of its spin lies 0.09 eV lower. Among the states within 0.1 eV of the edge, that vertical distance falls to zero. The other spin's edge lies about 0.05 eV lower.", "The remaining notes are on the crystal's structure and ground state.", "The magnetic order is undecided, since the lowest states are too close to rank with confidence.", "The gap depends on the order: in r²SCAN+U and on the same k-points, another state, with opposed spins and no net moment, has a gap that is 0.05 eV wider."], "on_the_method": {"known_error": "We have no test on magnets or on bands as narrow as its holes', whose masses depend strongly on the functional and the U, and whose real carriers often hop as small polarons."}}, "run_times": {"this_property": ["r²SCAN+U single point with band energies, 8 runs (60 atoms, 72 k-points, spin-polarised): from 49 s (bands at 1 k-point) to 5.6 min (bands at 160 k-points) on 16 vCPUs (AMD EPYC), summing to 30 min.", "BoltzTraP2, band interpolation and Boltzmann transport (60 atoms, 12 bands, 248 irreducible k-points): 5 s on 4 vCPUs (AMD EPYC).", "Together these used 8.1 vCPU-hours."]}}